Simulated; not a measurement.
{"formula": "Tl3MnPa2S6", "space_group": "C2/m", "property": "electric field gradients and quadrupole couplings", "method": {"name": "r²SCAN+rVV10", "program": "dft", "known_error": "In our tests on 74 crystals, none a known magnet or with a U, 83 quadrupole couplings lay typically 10% from the measured ones, but small ones can be far off, and in four salts with nearly degenerate d orbitals Fe's Mössbauer splittings were mostly 1.6 to 3 times too large."}, "notes": ["The gradients are for atoms at rest. Vzz is the tensor's principal value of largest size. A coupling is the size of eQVzz/h, for the isotope's tabulated quadrupole moment Q (Stone, IAEA, INDC(NDS)-0833, 2021). A site's number counts its element's sites in the structure's order.", "Spin–orbit coupling is left out, which can move the gradients at and beside Tl and Pa. In our tests it moved some heavy elements' by next to nothing, and Bi's in Bi₂Se₃ by over half.", "We haven't compared a gradient at Tl1 and Tl2 with measurement, so the known error doesn't cover it.", "The gradients are those of the magnetic state, whose order, uneven filling of the orbitals or slight distortion can give a site a gradient or an asymmetry that the structure's symmetry forbids. Where it makes a site's atoms differ, the largest is given. An NQR line leaves out the hyperfine field of that order, which would split it.", "The remaining notes are on the crystal's structure and ground state.", "Few compounds of Pa have been made, so a missing competing phase is likelier than usual.", "A partly filled 5f shell has several states in r²SCAN, and a calculation can end in one that is up to 0.1 eV per atom above the lowest, with another gap and another ranking of the magnetic orders.", "r²SCAN puts the filled 5f levels of protactinium too high and the empty ones too low, so the real gap may be much wider than r²SCAN's.", "The ground state's two gaps alone don't show whether spin–orbit coupling has inverted the bands.", "r²SCAN+rVV10 can choose the wrong magnetic order, or give one to a crystal that really has none."], "caution": "Some of these results are doubtful; see the notes after them.", "values": {"sites": {"Tl1": {"Vzz_1e21_V_per_m2": -5.51, "asymmetry": 0.83}, "Tl2": {"Vzz_1e21_V_per_m2": -4.82, "asymmetry": 0.61}, "Mn": {"Vzz_1e21_V_per_m2": 0.49, "asymmetry": 0.42, "Vzz_axis": "at 71° to its shortest bond (to S)", "isotope": "55Mn", "quadrupole_coupling_size_MHz": 3.91, "highest_NQR_line_MHz": 1.13}, "Pa": {"Vzz_1e21_V_per_m2": null}, "S1": {"Vzz_1e21_V_per_m2": 3.46, "asymmetry": 0.42, "isotope": "33S", "quadrupole_coupling_size_MHz": 5.81, "highest_NQR_line_MHz": 2.99}, "S2": {"Vzz_1e21_V_per_m2": 3.45, "asymmetry": 0.4, "isotope": "33S", "quadrupole_coupling_size_MHz": 5.78, "highest_NQR_line_MHz": 2.97}}}, "structure": {"cell": {"a": 6.722, "b": 11.623, "c": 7.978, "beta": 106.29}, "sites": [["Tl", "2a", 0, 0, 0], ["Tl", "4g", 0, 0.334, 0], ["Mn", "2d", 0, 0.5, 0.5], ["Pa", "4h", 0, 0.1664, 0.5], ["S", "4i", 0.2453, 0, 0.7003], ["S", "8j", 0.2262, 0.3396, 0.6976]], "relaxed_in": "r²SCAN+rVV10", "starting_structure": "a calculated one from the Alexandria database"}, "ground_state": {"method": "r²SCAN+rVV10", "program": "dft", "energy_above_hull_meV_per_atom": 83, "magnetic_order": "antiferromagnetic"}, "notes_on_the_results": {"notes": ["In 10²¹ V/m², Vzz comes out as +15.3 (asymmetry 0.02) at Pa. That isn't given as a value, since the f shell may be partly filled, and this calculation can't be relied on for which of its orbitals are filled.", "By Löwdin's projections, Mn's d orbitals hold 5.35 electrons, and dxy + dx²−y² − (dxz + dyz)/2 − dz² is +0.02, with z along the axis of Vzz. These counts move charge from anions to cations, so they compare only between sites with like neighbours, and to about 0.03 electron. A positive imbalance makes Vzz more positive, but uneven p orbitals, which aren't counted, often outweigh it.", "Where the asymmetry is near 1, Vzz's sign and axis say little.", "The remaining notes are on the crystal's structure and ground state.", "The ground state's moments on protactinium are the spins alone, without the orbital moments that spin–orbit coupling brings. The real moments on protactinium, and their order, may be quite different, or they may vanish."]}, "run_times": {"this_property": ["r²SCAN+rVV10 single point with electric field gradients (24 atoms, 80 k-points, spin-polarised): 73 s on 16 vCPUs (Intel Xeon).", "r²SCAN+rVV10 single point (24 atoms, 80 k-points, spin-polarised): 61 s on 16 vCPUs (Intel Xeon).", "Together these used 36 vCPU-minutes."]}}